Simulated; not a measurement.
{"material": "amorphous SiO₂/largely crystalline HfO₂ with an oxide layer of Tl", "family": "dipole layers between amorphous silica and largely crystalline hafnia", "design": {"dopant": "Tl", "codopant": null, "share": 50}, "added_cations_1e14_per_cm2": {"Tl": 7.26}, "method": "Learned potentials made this structure. NEP89 quenched the two films, and PET-MAD relaxed them, and then, with every mass set to 25 u, melted the middle of the stack at 5000 K, held it at 3200 K for 4.5 ps, cooled it to 1400 K in 9 ps and then to 100 K, and relaxed it. r²SCAN at 500 eV (PAW, Γ point, dipole correction) then relaxed it for up to 12 steps, towards 0.12 eV/Å. Atoms tagged 0 stayed where the potentials put them, and those tagged 2 moved as one body. The undoped stacks' and crystalline oxides' values were calculated beforehand in the DFT code, with the same PAW files. A threshold shift is the vacuum step of a blank, which is the same stack with a layer of HfO₂, less this stack's.", "check_against_measurements": "This method missed its check: for six elements, differences between mean shifts were 0.32 V off, where 0.25 was allowed and predicting no change gives 0.44. That supports a large change's direction, and not its size. The other quantities are unchecked. No measured shift was compared for Tl.", "limits": "There is no silicon channel, gate metal or fixed charge, and the layer was put at the interface by hand. The potentials have no explicit long-range electrostatics. PET-MAD's energies favour large dipoles more than r²SCAN's do, so it probably exaggerates differences between layers. The slab's free faces can set its gap. The melt's height is fixed by an assumed volume for each oxide, which the added thickness mostly repeats.", "note": "This is one small glass. Its step scatters from glass to glass by 0.6 to 1.2 V, depending on the layer, so only the mean of many is a prediction. A state's shares are as the DFT code divides it among the atoms, and another division would give other shares.", "zero_of_the_shifts": "The blank only adds HfO₂ to HfO₂, which should shift nothing, yet its vacuum step lies 0.26 ± 0.05 V from that of the stack with no layer, for an unknown cause. So the zero of these shifts is unsure by about that much, and those from the blank were mostly more negative than the measured ones.", "threshold_shift_of_all_cells_V": {"mean": -1.111, "standard_error": 0.082, "cells": 122, "mean_from_the_stack_with_no_layer": -0.859}, "r2SCAN": {"vacuum_step_hafnia_less_silica_eV": -0.693, "slab_gap_eV": 2.08, "highest_filled_state_shares": {"Si": 0.03, "O": 0.67, "Hf": 0.02, "Tl": 0.29}, "lowest_empty_state_shares": {"Si": 0.01, "O": 0.3, "Hf": 0.07, "Tl": 0.62}, "threshold_shift_V": -0.159, "largest_force_left_eV_per_angstrom": 0.34, "dopants": {"Tl": {"effective_coordination_number": 2.69, "oxygen_bond_angstrom": 2.524, "share_of_its_oxygens_on_Si": 0.29, "share_of_its_oxygens_on_Hf": 0.71}}, "Si_O_Si_bridges": 47, "oxygens_on_one_Si": 2, "O_O_bonds": 0}, "structure_from_the_learned_potentials": {"cell_angstrom": [10.5, 10.5, 29.0], "elements": "Si O Si O O O O O O Si O O O O Si Si O Si O Si O O O O Si O Si Si O O Si O O Si Si Si O O O Si O Si O O O Si Si Si Si O O O O O O O O O O O Si Si O O Si O O Si O O O O O O O Hf Hf O O Hf O O O Hf O O Hf O Hf O O Hf O Hf O O Hf Hf O O Hf O O Hf O O O O Hf Hf Hf O O O O O Hf O Hf O O O O O O O O Hf Hf O O O Hf Hf Hf O O O O O O Hf Hf O O Tl Tl Tl O O Tl Tl Tl Tl O Tl", "tags": "000101000011010100011110011110011111011001010010000110010001110111100011112121111121212121212111112212112121222211122122222112111221221212221222111111111111", "positions_angstrom": [[9.522, 5.212, 6.364], [1.116, 10.161, 7.575], [8.882, 2.516, 6.357], [1.638, 9.938, 11.676], [2.77, 6.05, 5.532], [8.207, 3.0, 12.373], [8.828, 3.955, 5.58], [6.67, 3.954, 8.93], [2.35, 8.626, 5.65], [1.227, 9.735, 5.985], [0.387, 7.653, 12.405], [9.142, 5.59, 12.435], [7.623, 1.512, 6.09], [4.64, 8.078, 10.178], [9.323, 7.994, 6.304], [3.383, 4.406, 9.088], [2.025, 3.406, 5.269], [4.542, 7.228, 8.815], [2.175, 1.933, 7.32], [2.828, 0.501, 11.164], [8.59, 1.226, 10.463], [0.719, 1.904, 9.418], [2.252, 2.008, 11.523], [5.944, 7.46, 7.996], [6.15, 8.318, 6.616], [4.162, 0.242, 11.928], [9.392, 7.149, 11.945], [10.287, 8.073, 9.355], [2.796, 0.377, 9.507], [8.635, 5.38, 7.732], [1.447, 2.0, 5.863], [7.34, 9.437, 10.42], [6.215, 2.168, 10.87], [7.142, 9.286, 12.027], [9.21, 4.124, 11.696], [1.26, 2.888, 10.612], [1.71, 0.561, 5.142], [4.26, 3.101, 9.443], [5.03, 6.165, 12.258], [3.375, 7.465, 6.1], [9.518, 6.581, 5.522], [7.553, 1.68, 11.634], [7.717, 8.217, 6.196], [4.245, 5.728, 9.409], [3.365, 7.484, 7.725], [2.111, 4.739, 6.246], [1.61, 8.334, 11.526], [8.258, 4.146, 8.707], [6.875, 0.624, 7.256], [3.033, 4.495, 7.541], [9.944, 7.774, 7.81], [7.336, 0.347, 12.595], [0.198, 3.497, 11.686], [5.924, 9.937, 6.709], [8.842, 2.826, 7.955], [9.906, 9.607, 9.722], [4.935, 7.755, 5.645], [0.576, 4.932, 6.744], [10.242, 9.147, 5.616], [1.304, 7.891, 9.96], [8.476, 10.325, 9.653], [5.797, 2.661, 9.378], [5.98, 1.523, 8.249], [9.347, 7.142, 10.321], [4.636, 7.626, 11.755], [8.88, 4.358, 10.153], [8.298, 8.214, 12.546], [1.67, 0.915, 8.472], [10.326, 1.927, 5.986], [8.086, 10.448, 8.102], [2.043, 4.213, 10.013], [3.012, 7.767, 12.15], [4.91, 4.685, 16.258], [3.265, 9.095, 18.058], [1.49, 4.636, 23.854], [1.506, 10.306, 18.346], [8.496, 6.081, 22.323], [1.474, 3.629, 20.057], [8.473, 8.834, 20.089], [10.252, 7.748, 19.704], [10.248, 3.887, 18.149], [1.463, 1.094, 20.103], [6.738, 2.245, 21.848], [10.254, 2.468, 19.714], [1.484, 2.192, 23.791], [10.128, 1.135, 18.174], [3.239, 3.488, 23.43], [1.479, 6.334, 20.207], [6.74, 3.495, 23.434], [8.512, 3.616, 20.032], [4.993, 9.886, 23.85], [3.226, 2.466, 19.698], [10.237, 7.488, 21.832], [3.297, 7.731, 19.663], [8.511, 1.097, 20.226], [1.378, 10.306, 16.336], [8.507, 10.274, 18.695], [4.957, 10.36, 18.335], [6.743, 10.215, 22.037], [8.496, 9.893, 23.848], [6.729, 2.511, 19.705], [3.243, 4.959, 22.038], [6.86, 1.126, 18.238], [6.707, 7.687, 19.691], [10.24, 10.214, 22.026], [3.01, 3.81, 18.068], [3.238, 2.238, 21.842], [6.913, 3.845, 18.087], [4.994, 0.83, 22.328], [10.243, 8.742, 23.416], [1.491, 0.826, 22.315], [10.232, 2.242, 21.836], [3.256, 1.133, 18.185], [5.726, 8.652, 12.477], [8.478, 6.314, 20.168], [8.492, 2.2, 23.8], [4.994, 6.077, 22.327], [10.134, 9.13, 18.17], [3.245, 8.74, 23.42], [6.754, 7.493, 21.841], [3.247, 7.486, 21.838], [3.245, 10.211, 22.03], [4.987, 4.638, 23.858], [5.028, 8.874, 19.828], [6.88, 9.097, 18.104], [1.493, 7.445, 23.786], [5.006, 1.118, 20.126], [1.457, 5.07, 18.643], [8.519, 5.04, 18.604], [8.503, 7.449, 23.798], [6.742, 4.966, 22.044], [5.275, 0.016, 16.318], [8.491, 0.834, 22.322], [1.492, 6.072, 22.319], [5.012, 5.063, 18.21], [4.986, 2.195, 23.804], [6.773, 6.34, 18.136], [4.998, 7.446, 23.796], [8.492, 4.643, 23.855], [10.242, 4.96, 22.034], [5.016, 6.35, 20.118], [6.748, 8.743, 23.426], [10.239, 3.489, 23.426], [1.494, 9.886, 23.841], [3.185, 6.316, 18.203], [3.659, 10.159, 14.232], [6.718, 1.968, 15.928], [3.153, 4.884, 12.793], [1.511, 8.818, 19.836], [4.968, 3.619, 19.7], [10.426, 1.427, 15.655], [3.327, 2.88, 15.918], [6.396, 8.482, 15.836], [6.449, 5.367, 14.538], [10.259, 6.356, 18.207], [1.643, 7.998, 15.929]]}, "structure_after_r2SCAN": {"cell_angstrom": [10.5, 10.5, 29.0], "elements": "Si O Si O O O O O O Si O O O O Si Si O Si O Si O O O O Si O Si Si O O Si O O Si Si Si O O O Si O Si O O O Si Si Si Si O O O O O O O O O O O Si Si O O Si O O Si O O O O O O O Hf Hf O O Hf O O O Hf O O Hf O Hf O O Hf O Hf O O Hf Hf O O Hf O O Hf O O O O Hf Hf Hf O O O O O Hf O Hf O O O O O O O O Hf Hf O O O Hf Hf Hf O O O O O O Hf Hf O O Tl Tl Tl O O Tl Tl Tl Tl O Tl", "tags": "000101000011010100011110011110011111011001010010000110010001110111100011112121111121212121212111112212112121222211122122222112111221221212221222111111111111", "positions_angstrom": [[9.522, 5.212, 6.364], [1.116, 10.161, 7.575], [8.882, 2.516, 6.357], [1.49, 9.959, 11.601], [2.77, 6.05, 5.532], [8.196, 3.005, 12.346], [8.828, 3.955, 5.58], [6.67, 3.954, 8.93], [2.35, 8.626, 5.65], [1.227, 9.735, 5.985], [0.351, 7.65, 12.351], [9.131, 5.59, 12.417], [7.623, 1.512, 6.09], [4.643, 8.07, 10.177], [9.323, 7.994, 6.304], [3.374, 4.412, 9.1], [2.025, 3.406, 5.269], [4.542, 7.228, 8.815], [2.175, 1.933, 7.32], [2.765, 0.487, 11.201], [8.593, 1.241, 10.441], [0.722, 1.907, 9.415], [2.243, 2.012, 11.534], [5.944, 7.46, 7.996], [6.15, 8.318, 6.616], [3.999, 0.134, 12.076], [9.362, 7.138, 11.907], [10.259, 8.066, 9.347], [2.786, 0.377, 9.526], [8.635, 5.38, 7.732], [1.447, 2.0, 5.863], [7.332, 9.457, 10.39], [6.2, 2.141, 10.856], [7.135, 9.3, 11.985], [9.216, 4.121, 11.683], [1.274, 2.899, 10.612], [1.71, 0.561, 5.142], [4.252, 3.1, 9.421], [4.89, 6.252, 12.443], [3.375, 7.465, 6.1], [9.518, 6.581, 5.522], [7.552, 1.685, 11.607], [7.717, 8.217, 6.196], [4.263, 5.726, 9.399], [3.365, 7.484, 7.725], [2.111, 4.739, 6.246], [1.549, 8.359, 11.466], [8.258, 4.146, 8.707], [6.875, 0.624, 7.256], [3.033, 4.495, 7.541], [9.944, 7.774, 7.81], [7.36, 0.35, 12.575], [0.193, 3.49, 11.685], [5.924, 9.937, 6.709], [8.842, 2.826, 7.955], [9.899, 9.602, 9.72], [4.935, 7.755, 5.645], [0.576, 4.932, 6.744], [10.242, 9.147, 5.616], [1.275, 7.868, 9.917], [8.482, 10.336, 9.646], [5.784, 2.666, 9.37], [5.98, 1.523, 8.249], [9.296, 7.142, 10.289], [4.581, 7.671, 11.767], [8.888, 4.362, 10.143], [8.278, 8.216, 12.517], [1.67, 0.915, 8.472], [10.326, 1.927, 5.986], [8.086, 10.448, 8.102], [2.025, 4.217, 9.989], [2.956, 7.84, 12.079], [4.426, 5.182, 15.616], [2.81, 9.486, 17.518], [1.02, 5.002, 23.242], [1.067, 10.666, 17.754], [8.025, 6.448, 21.711], [1.007, 4.009, 19.44], [8.019, 9.212, 19.5], [9.772, 8.099, 19.098], [9.783, 4.247, 17.527], [1.004, 1.468, 19.476], [6.268, 2.612, 21.236], [9.781, 2.846, 19.114], [1.013, 2.559, 23.179], [9.644, 1.504, 17.592], [2.769, 3.855, 22.818], [0.996, 6.699, 19.584], [6.27, 3.862, 22.822], [8.035, 3.994, 19.403], [4.523, 10.253, 23.238], [2.75, 2.844, 19.095], [9.767, 7.854, 21.22], [2.816, 8.09, 19.069], [8.024, 1.486, 19.618], [0.851, 10.754, 15.743], [8.015, 10.654, 18.115], [4.521, 10.688, 17.807], [6.273, 10.582, 21.425], [8.026, 10.26, 23.236], [6.252, 2.89, 19.082], [2.773, 5.326, 21.426], [6.373, 1.497, 17.615], [6.243, 8.044, 19.109], [9.77, 10.581, 21.414], [2.54, 4.165, 17.428], [2.768, 2.605, 21.23], [6.42, 4.222, 17.467], [4.523, 1.196, 21.716], [9.773, 9.108, 22.804], [1.021, 1.193, 21.703], [9.762, 2.608, 21.224], [2.796, 1.512, 17.565], [5.725, 8.682, 12.412], [8.02, 6.679, 19.535], [8.021, 2.566, 23.188], [4.523, 6.444, 21.715], [9.623, 9.486, 17.542], [2.774, 9.107, 22.808], [6.283, 7.86, 21.229], [2.776, 7.853, 21.226], [2.775, 10.578, 21.418], [4.517, 5.005, 23.246], [4.556, 9.224, 19.279], [6.389, 9.474, 17.565], [1.022, 7.812, 23.174], [4.532, 1.487, 19.52], [0.998, 5.435, 18.013], [8.036, 5.397, 17.969], [8.033, 7.816, 23.186], [6.272, 5.332, 21.432], [4.753, 0.258, 15.757], [8.021, 1.2, 21.71], [1.022, 6.439, 21.707], [4.514, 5.436, 17.592], [4.516, 2.562, 23.192], [6.297, 6.724, 17.522], [4.528, 7.812, 23.184], [8.022, 5.01, 23.243], [9.772, 5.326, 21.422], [4.548, 6.706, 19.502], [6.278, 9.11, 22.814], [9.768, 3.856, 22.814], [1.024, 10.253, 23.229], [2.72, 6.681, 17.606], [2.936, 9.814, 14.4], [6.134, 2.108, 15.196], [2.886, 5.593, 13.751], [1.01, 9.184, 19.22], [4.484, 3.983, 19.083], [10.016, 2.13, 15.227], [2.926, 2.796, 15.441], [5.84, 8.559, 15.362], [6.428, 5.522, 14.319], [9.8, 6.739, 17.552], [-0.4, 8.562, 15.307]]}, "run_times": ["melt and quench of 2 cells with the learned potential PET-MAD, 64 runs (156 atoms): 1,839 to 5,260 s each on 4 vCPUs (AMD EPYC, Intel Xeon).", "r²SCAN relaxation, 122 runs (156 atoms): 89 to 1,435 s each on 16 vCPUs (AMD EPYC, Intel Xeon).", "HSE06 single point, 4 runs (156 atoms): 441 to 870 s each on 16 vCPUs (AMD EPYC, Intel Xeon)."]}